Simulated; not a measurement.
{"formula": "Na4CuPd3O8", "space_group": "C2/m", "property": "magnetic ground state among collinear orders", "method": {"name": "r²SCAN", "program": "dft", "known_error": "On insulators without a U in our tests, it told rightly whether a magnet has a net moment or is an antiferromagnet in 124 of 135, missed measured ordered moments by 0.4 μB on average, and gave an order to 9 of 22 that really have none. Its competing phases and elements may have used any of our builds. Put on one zero, their energies agreed within 0.13 meV per atom in nine of ten, but about one magnetic run in fifty ended in another state."}, "notes": ["The moments are spins alone, and a site's is that within a sphere whose radius is about 0.4 of its atom's shortest bond.", "A label such as O3 counts that element's sites, in the structure's order.", "r²SCAN binds monovalent Cu in oxides too weakly against divalent Cu and the metal, by about 0.1 eV for each Cu atom in our test against measurement. So it makes Cu₂O unstable against CuO and Cu, though the real one is stable."], "caution": "Some of these results are doubtful; see the notes after them.", "structure": {"cell": {"a": 11.608, "b": 5.972, "c": 6.036, "beta": 118.28}, "sites": [["Na", "2a", 0, 0, 0], ["Na", "2b", 0, 0.5, 0], ["Na", "4f", 0.25, 0.25, 0.5], ["Cu", "2c", 0, 0, 0.5], ["Pd", "2d", 0, 0.5, 0.5], ["Pd", "4e", 0.25, 0.25, 0], ["O", "4i", 0.2187, 0, 0.1887], ["O", "4i", 0.2763, 0, 0.8047], ["O", "8j", 0.0541, 0.2442, 0.7484]], "relaxed_in": "r²SCAN", "starting_structure": "a calculated one from the Alexandria database"}, "values": {"magnetic_order": "antiferromagnetic", "kind_of_order_is_decided_in_this_method": true, "net_moment_μB_per_formula_unit": 0.0, "site_moments_μB": {"Cu": [0.62, -0.62], "O3": [0.09, -0.09]}, "list_of_orders": [{"order": "the ground state's order (spins opposed in all of the Cu–Cu pairs at 5.97 Å, all at 6.04 Å and half at 6.53 Å)", "energy_meV_per_magnetic_atom": -3.5}, {"order": "spins opposed in all of the Cu–Cu pairs at 5.97 Å, none at 6.04 Å and half at 6.53 Å", "energy_meV_per_magnetic_atom": -3.1}, {"order": "spins opposed in none of the Cu–Cu pairs at 5.97 Å, all at 6.04 Å and all at 6.53 Å", "energy_meV_per_magnetic_atom": -0.3}, {"order": "parallel spins", "energy_meV_per_magnetic_atom": 0}]}, "ground_state": {"method": "r²SCAN", "program": "dft", "energy_above_hull_meV_per_atom": 32}, "notes_on_the_results": {"notes": ["By their coarse meshes of k-points, the list's energies can be several meV off.", "Spins are opposed in all of the Cu–Cu pairs at 5.97 Å and in all at 6.04 Å. The spins form alternating (1 1 −1) layers, 4.2 Å apart.", "This is the lowest state found from seven collinear starts. The list's distances and energies, per Cu, are from rougher runs with fewer k-points, on the structure relaxed from parallel spins. With the full k-points, and relaxed only where that promised a gain, this state lies 3.5 meV per Cu below parallel spins. Relaxing this order promised next to no gain, so its structure is the one to which the parallel start relaxed. The list leaves out further states, from +3.7 up.", "Without a U, the gap in r²SCAN of a compound with moments on an open d shell can be several times too narrow."]}}